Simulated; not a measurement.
{"film": "Ir", "face": "Ir(211)", "precursor": "Ir(cod)Cp", "co_reactants": ["N2H4"], "abbreviations": {"cod": "1,5-cyclooctadiene, C8H12", "CpH": "cyclopentadiene, C5H6", "Cp": "cyclopentadienyl, C5H5"}, "about": "A calculated cycle of thermal atomic layer deposition (ALD), in growth on one face of the film itself, so it says nothing of nucleation on another material. Its values are calculated, and use a measurement only where they say so. The precursor and the process may never have been tried, and volatility wasn't calculated. * marks an adsorbed species, (g) a gas and (s) a solid. Formulas show which atoms are joined, and no multiple bonds.", "caveat": "In rev-vdW-DF2's tests of this slab with Cl, CO and an adatom, a finer k-mesh than the energies' moved an energy of adsorption by up to 0.008 eV (0.4%), a wider cell (where the site was the same) by 0.009 eV (0.5%), and more held layers by 0.02 eV (1.2%), where the percentages are of those energies' mean size.", "series": ["Thermal ALD on Ir(211) with N2H4, in which the metal's precursor changes", "Thermal ALD on Ir(211) from Ir(cod)Cp, in which the co-reactant changes", "Thermal ALD from Ir(cod)Cp and N2H4, in which the film or its face changes"], "conditions": "Ir(cod)Cp at 10 Pa for 2 s, then N2H4 at 100 Pa for 10 s, each followed by 5 s in vacuum.", "method": {"slab": "The slab was cut from the crystal at rev-vdW-DF2's lattice (a = 3.859 Å), and is 8.5 Å thick, with its lowest 50% of atoms held. It has (111) terraces three atoms wide, between (100) steps.", "dft": "Plane-wave PAW DFT in our DFT code. Each adsorbed fragment and each step was calculated alone on a slab about 11 to 14 Å wide. Learned potentials proposed poses and paths, and rev-vdW-DF2 gave the structures and the adsorbates' harmonic vibrations. r²SCAN+rVV10, optB88-vdW and RPBE are single points on those. optB88-vdW is close kin to rev-vdW-DF2, so their agreement shows little. RPBE has no dispersion, and can leave a molecule unbound on those structures, which acts as a false barrier to its landing, so its kinetics means little for bulky precursors.", "network": "The steps were listed by rule: the loss of each ligand, the scissions of small fragments, chosen transfers of H and of ligands, and the ways to volatile products. A step outside that list may be faster. A metal complex or silane that any of our cycles doses is taken only in the pose in which it lands, even where a step makes it on the face. Some have a form that is lower by 0.2 to about 2 eV, so such a step can be far too slow. A larger ligand breaks down only by the one or two routes that a rough search with the learned potential PET-MAD found easiest, and takes H in one order. That choice matters: for one Ru precursor, adding other cycles' carbon fragments cut the growth 7 to 600 times, and the precursor's own deposition thousands of times.", "rates": "Harmonic transition-state theory, on the adsorbates' own modes less a saddle's lowest, with those under 50 cm⁻¹ raised to that, and ideal gases with their full entropy. There's no tunnelling, and equivalent paths count once. Diffusion and a molecule's landing in its adsorbed state are assumed to have no barrier. An atom joins or leaves a solid, with no barrier, as a bare adatom. On a flat face a lone one usually lies well above the solid, so the last ligand may leave more easily at a real step or island. A metal atom can also do so with one of the face's O, as at a kink, and in a further run with one halogen. Either can give etching, which may or may not be real. Where DFT's layers of a compound film's own elements, or of Al or Zn, gather into islands, atoms also pass straight between those and the solids, which can speed etching as well as growth, though a step's values are a lone adatom's. Other atoms first have to leave theirs.", "simulation": "Our own mean-field rate equations, with 15 sites a nm² and nothing fitted to measurements, ran from the clean face for up to 100 cycles. Residues can go on building up for thousands, so even a growth that isn't marked as still changing may later fall, or stop. By-products never return, one with a metal, Si or B but no C or H leaves no faster than its vapour pressure in that functional allows (where it isn't also a reactant, and the calculated solids and 100 Pa of O2 can make it up; RPBE's is often many powers of ten above the others', and can give false etching), and the face keeps its structure. In a cycle, residues stay on top and block the face, and a solid that their chemical potentials favour is only noted. The precursor was also run by itself, on the steps that all its cycles on this face share, and once more with its metal's carbides, nitrides, oxides and phosphides free to grow and one atomic layer of the film within reach. Any carbon of its own can also become graphite, with no barrier, in a third such run, and in no other. In those three its own O, and its N except on a nitride, are crowded as its other fragments are. No other solid has a surface of its own, so the model can miss the growth of an oxide that ends a real window. The cycles ended sooner only where they repeated exactly, or were very slow to integrate. Any others are marked as still changing if their deposit varied by over 5% plus 0.005 atoms a nm² in the last 30, unless they swing. A swing's mean can depend on the time steps. Bare foreign adatoms that are under 1e-20 a site name no solid, unless the face also holds islands of them, or bare carbon chains.", "crowding": "A fragment's binding weakens as in DFT's layers of it, or of one with the same two or more atoms other than H, and steeply beyond the densest, which a small cell can make too sharp for a large ligand. Any other, and NH3, is raised by the layer's spreading pressure times its van der Waals footprint, and if it's volatile by at most its binding. Any attraction in DFT's layers is left out, unless single atoms gather into islands. A gas with a calculated vapour pressure counts as volatile above 1e-4 Pa, a sharp switch that can itself start or stop the growth. Only this cycle's own layers lend their curves, so another cycle on this face may crowd the same fragment differently. A molecule that may lie on top of the layer takes almost no room, so one that evaporates slowly can pile up past a layer. A metal complex's saddle is raised as its reactants are, and any other by the mean of its two sides. There are no hydrogen bonds between unlike species, so NH3 and H2O are hindered too much. In 5678 of our rev-vdW-DF2 calculations of a fragment or a saddle in a layer of another, made after this rule was chosen, the mean rise was 0.52 eV, and 0.80 eV by this rule, whose mean error was 0.50 eV (77% of the rises' mean size). 40% of those layers were of O, CO, Cl or F, and 75% on pure metals. A full layer can jam, since a step's products need their whole size in it, which can give a false lack of growth. Growth can be very sensitive to those sizes: making one residue 7% smaller cut one cycle's a hundredfold, and giving fragments that differ only in H their own sizes, in place of one, moved some onsets by over 200 K, in several functionals alike. The model also assumes that H crowds only H, that bare metal atoms crowd only each other, that a co-reactant's own O, N, halogen, Si, B, Al or Zn species crowd only each other (but for O beside a halide or oxide precursor), and that all the rest crowd each other. In DFT's layers those groups do crowd each other. The assumption stands in for a real layer's defects and for reactions on top of it, so the groups' amounts can add up to more than a real face holds. One further run has a single group. Where a layer was calculated in two cells, and its lone fragment binds more strongly in the wider one than in the narrower, that gain is left out, as is any smaller repulsion."}, "checks_against_measurements": ["This model missed our pass mark against published processes (70% of each outcome right, and temperatures within 50 K, better than guessing their median and 75% in order). So did an earlier version, whose cases guided its changes. It ran at its own doses, on flat faces, and is fitted to no case, but wasn't built blind to any. Growth counted, self-limited or not, at any temperature that the paper tried, unless one foreign solid stayed favoured. The figures are rev-vdW-DF2's. Its new cases are too few for a pass. Of 6 processes that grew the metal, it grew it in 3, but all of those are just old cases with one more dose. In 6 that grew an oxide or a nitride, it grew no metal, but nothing else either. For 7 precursors, its temperatures of decomposition were a mean 219 K from the published ones (42% of the absolute temperature; +162 K with its sign), or 120 K (23%; +40 K) if their carbon can become graphite, against 85 K for guessing their median. Many of the published ones are only upper bounds, and one is disputed. On the old cases, which are no test of the changes, it grew the metal in 19 of the 24 that did (RPBE in 4, and rev-vdW-DF2 in 2 if every adsorbate crowds every other), and wrongly in 3 of the 11 that didn't. It was off by 78 K (16%; +58 K) in 18 lowest reported temperatures of growth, against 47 K for guessing, and by 267 K (50%; +255 K) in 8 of decomposition, or 126 K (24%; +37 K) with graphite, against 86 K. Temperatures outside 50 to 650 °C count as those ends, and without graphite 9 of the 15 precursors didn't decompose below 650 °C. Most of the processes that grew the metal burn the ligands of Ru, Rh or Ir, and none confirms the model's growth from a chloride, or of a silicide or an aluminide.", "Against the tabulated enthalpies of 26 whole reactions of 12 precursors (halides, carbonyls and RuO₄), for each molecule of precursor, the mean absolute error was 1.57 eV (47% of the mean size) in rev-vdW-DF2, 1.59 (47%) in r²SCAN+rVV10, 1.94 (57%) in optB88-vdW and 1.76 (52%) in RPBE. Every one was too far uphill in every method, so the methods' spread doesn't show this error. VASP repeated three of them in all but RPBE, and was a further 0.05 to 0.36 eV uphill (2% to 13% of the error). In rev-vdW-DF2, 93 differences between them of over 0.3 eV (5.1 on average) were 15% off, and 95% had the right sign. So rev-vdW-DF2 missed our pass mark (0.5 eV and 15%). For 3 that burn two precursors' ligands, the mean absolute error was 5.53 eV (8.9% of the mean size) in rev-vdW-DF2, 4.46 (7.1%) in r²SCAN+rVV10, 5.67 (9.1%) in optB88-vdW and 4.88 (7.8%) in RPBE. So rev-vdW-DF2 missed our pass mark (the same).", "Against 15 barriers of small molecules on Ru, Rh, Ir and NiAl, derived from measurements (three are those of functionals that match molecular beams, one of them RPBE), the mean absolute error was 0.41 eV (46% of the mean size) in rev-vdW-DF2, 0.50 (55%) in r²SCAN+rVV10, 0.35 (39%) in optB88-vdW and 0.16 (18%) in RPBE. On average rev-vdW-DF2 put the 7 from the gas 0.56 eV (77%) too low, the 5 splittings on the surface 0.29 eV (31%) too low and the 3 recombinations 0.28 eV (22%) too high. In rev-vdW-DF2, 29 differences between them of over 0.2 eV (0.87 on average) were 58% off, and 86% had the right sign. So rev-vdW-DF2 missed our pass mark (0.2 eV and 25%, with differences under 50% off and 85% right in sign). RPBE met it. Trends between faces are barely tested. No measured case had a halogen, a precursor or a large ligand, or was on Mo or a silicide.", "Against 9 binding energies of H, O and small molecules on Ru, Rh and Ir, derived from measurements, the mean absolute error was 0.33 eV (29% of the mean size) in rev-vdW-DF2, 0.49 (43%) in r²SCAN+rVV10, 0.33 (29%) in optB88-vdW and 0.29 (25%) in RPBE. In rev-vdW-DF2, all of them were too strong. RPBE's error is mostly that of NH₃ and two alkanes, which it binds too weakly or not at all. In rev-vdW-DF2, 7 differences between them of over 0.2 eV (0.61 on average) were 25% off, and 100% had the right sign. So rev-vdW-DF2 missed our pass mark (0.2 eV and 25%, with differences under 50% off and 85% right in sign). Trends between faces are barely tested. No measured case had a halogen, a precursor or a large ligand, or was on Mo or a compound."], "this_network": {"fragments": 83, "steps": {"with a saddle": 106, "with no saddle on their lowest proposed path": 3, "with an estimated top": 1}, "layers": 14}, "how_steps_are_given": "Each functional's list is the reaction energy and the barrier (electronic, in eV), and log10 of the rate constant per second at 200, 300 and 400 °C. All are for the bare face, and count from reactants that lie apart, so crowding changes them. A rate is the constant times each reactant's coverage, and a landing's is for one site at its dose's pressure. The bonds and the prefactor are rev-vdW-DF2's, and the prefactor goes with the electronic barrier at 300 °C. The lists of fastest steps rank only scissions, chosen transfers and desorption, and not additions or most other reverse steps, which may be faster.", "cycle": {"simulation": "rev-vdW-DF2's at 400 °C", "outcome": "self-limited growth", "its last cycle's balance for each Ir atom, to two figures, without traces but with side reactions, which an endless supply of gas can make huge": "Ir(cod)Cp(g) + 7.9e+06 N2H4(g) → Ir(s) + 0.12 CpH(g) + 0.37 C2H4(g) + 120 NHNH(g) + 11 HCN(g) + 1.6e+07 H2(g) + 7.9e+06 N2(g) + 0.64 CH4(g) + 9900 NH3(g)", "route": "One closed route along that cycle's net flows, for one unit of Ir. Others run beside it, so its net reaction needn't be the balance.", "net": {"reaction": "Ir(cod)Cp(g) + 13/2 N2H4(g) → Ir(s) + 13 HCN(g) + 15 H2(g)", "electronic energy, and free energy at 200, 300 and 400 °C with each gas at 1 bar, in eV": {"rev-vdW-DF2": [15.08, -3.08, -6.0, -8.96], "r²SCAN+rVV10": [17.24, -0.91, -3.83, -6.8], "optB88-vdW": [13.69, -4.46, -7.38, -10.35], "RPBE": [12.34, -5.81, -8.73, -11.7]}, "agreement": "The functionals agree on the sign at 300 °C, where they differ by up to 4.90 eV, or 76% of its mean size.", "by_other_methods": {"about": "Enthalpy at 298 K, partly from measurement. The gases and the solid's free atoms are in each method, in Gaussians, with rev-vdW-DF2's vibrations. The atoms condense by their elements' measured enthalpies of sublimation (CRC Handbook, 2000), and a compound forms from its elements in rev-vdW-DF2. It has no spin–orbit coupling, whose lowering of a heavy atom would put deposition further downhill. No rate or simulation uses it. Against the tabulated enthalpies of 12 reductions of gaseous halides and oxides by H₂, the mean absolute error was 0.46 eV (20% of the mean size) in ωB97M-V, 0.55 (23%) in ωB97M(2) and 0.35 (15%) in CCSD(T). So ωB97M-V missed our pass mark (0.5 eV and 15%). On the 26 reactions by which the slabs' methods were checked, the mean absolute error was 0.72 eV (21% of the mean size) in ωB97M-V, 0.85 (25%) in ωB97M(2) and 0.32 (9.4%) in CCSD(T). On the 3 that burn ligands, the mean absolute error was 1.68 eV (2.7% of the mean size) in ωB97M-V, 1.68 (2.7%) in ωB97M(2) and 0.32 (2.1%) in CCSD(T) (on the 1 that gave a value). No scored case had Rh or Ir.", "enthalpy_at_25_°C_eV": {"CCSD(T)": 9.08, "ωB97M-V": 10.92, "ωB97M(2)": 10.42}}}, "doses": [{"dose": "Ir(cod)Cp", "sum": "Ir(cod)Cp(g) → Ir(s) + 4/3 CHCCCHCHC* + 5/3 CHCHC* + 29/6 H2(g)", "steps": [{"step": "Ir(cod)Cp(g) → Ir(cod)(Cp)*", "rev-vdW-DF2": [-4.24, 0.0, 3.6, 3.6, 3.5], "r²SCAN+rVV10": [-4.94, 0.0, 3.6, 3.6, 3.5], "optB88-vdW": [-4.05, 0.0, 3.6, 3.6, 3.5], "RPBE": [-0.86, 0.0, 3.6, 3.6, 3.2]}, {"step": "Ir(cod)(Cp)* → Ir(cod)* + (Cp)*", "note": "Its lowest proposed path had no saddle. Any further barrier is the height of a pose on that path over the lowest one.", "rev-vdW-DF2": [-1.65, 0.13, 12.9, 13.1, 13.1], "r²SCAN+rVV10": [-1.72, 0.16, 12.6, 12.9, 13.1], "optB88-vdW": [-1.71, 0.12, 13.0, 13.1, 13.1], "RPBE": [-2.41, 0.0, 13.0, 13.1, 13.1], "log10_prefactor": 14.2}, {"step": "Ir(cod)* → Ir(cyclo[CCH2CH2CHCHCH2CH2CH])* + H*", "rev-vdW-DF2": [-0.63, 0.16, 12.1, 12.2, 12.2], "r²SCAN+rVV10": [-0.75, 0.1, 12.8, 12.7, 12.7], "optB88-vdW": [-0.53, 0.28, 10.8, 11.1, 11.3], "RPBE": [-0.56, 0.25, 11.1, 11.4, 11.5], "bonds_at_the_saddle": "C–H 1.43 Å", "log10_prefactor": 13.6}, {"step": "Ir(cyclo[CCH2CH2CHCHCH2CH2CH])* → Ir* + cyclo[CCH2CH2CHCHCH2CH2CH]*", "rev-vdW-DF2": [0.36, 1.82, -4.9, -1.6, 0.7], "r²SCAN+rVV10": [0.26, 1.94, -6.2, -2.6, -0.2], "optB88-vdW": [0.42, 1.72, -3.8, -0.7, 1.5], "RPBE": [0.52, 1.71, -3.7, -0.6, 1.6], "bonds_at_the_saddle": "Ir–C 2.33 Å", "log10_prefactor": 14.5}, {"step": "cyclo[CCH2CH2CHCHCH2CH2CH]* → cyclo[CCH2CH2CCHCH2CH2CH]* + H*", "rev-vdW-DF2": [-0.38, 0.25, 11.1, 11.4, 11.6], "r²SCAN+rVV10": [-0.35, 0.33, 10.2, 10.7, 11.0], "optB88-vdW": [-0.34, 0.3, 10.6, 11.0, 11.3], "RPBE": [-0.25, 0.38, 9.7, 10.2, 10.6], "bonds_at_the_saddle": "C–H 1.55 Å", "log10_prefactor": 13.6}, {"step": "cyclo[CCH2CH2CCHCH2CH2CH]* → cyclo[CCCH2CH2CCHCH2CH2]* + H*", "rev-vdW-DF2": [-0.88, 0.03, 13.0, 13.1, 13.1], "r²SCAN+rVV10": [-1.05, 0.0, 13.0, 13.1, 13.1], "optB88-vdW": [-0.81, 0.1, 12.6, 12.7, 12.7], "RPBE": [-0.87, 0.04, 13.0, 13.1, 13.1], "bonds_at_the_saddle": "C–H 1.32 Å", "log10_prefactor": 13.3}, {"step": "cyclo[CCCH2CH2CCHCH2CH2]* → cyclo[CCCH2CH2CHCCH2CH]* + H*", "rev-vdW-DF2": [-0.27, 0.73, 6.5, 7.6, 8.5], "r²SCAN+rVV10": [-0.33, 0.73, 6.5, 7.7, 8.5], "optB88-vdW": [-0.19, 0.83, 5.4, 6.8, 7.7], "RPBE": [-0.15, 0.87, 5.1, 6.5, 7.5], "bonds_at_the_saddle": "C–H 1.57 Å", "log10_prefactor": 14.1}, {"step": "cyclo[CCCH2CH2CHCCH2CH]* → CCH2CH2CHCCH2CHC*", "rev-vdW-DF2": [-0.14, 0.92, 3.9, 5.6, 6.7], "r²SCAN+rVV10": [-0.28, 0.89, 4.2, 5.8, 6.9], "optB88-vdW": [-0.09, 0.93, 3.8, 5.4, 6.6], "RPBE": [-0.01, 0.87, 4.4, 6.0, 7.1], "bonds_at_the_saddle": "C–C 1.93 Å", "log10_prefactor": 13.6}, {"step": "CCH2CH2CHCCH2CHC* → CCH2CH2CCCH2CHC* + H*", "rev-vdW-DF2": [-0.63, 0.95, 4.4, 5.9, 7.0], "r²SCAN+rVV10": [-0.73, 0.95, 4.4, 5.9, 7.0], "optB88-vdW": [-0.57, 1.18, 2.0, 4.0, 5.3], "RPBE": [-0.8, 1.49, -1.3, 1.2, 2.9], "bonds_at_the_saddle": "C–H 1.43 Å", "log10_prefactor": 14.3}, {"step": "CCH2CH2CCCH2CHC* → CCH2CH2C* + CCH2CHC*", "rev-vdW-DF2": [-0.3, 1.37, -1.0, 1.4, 3.2], "r²SCAN+rVV10": [-0.43, 1.38, -1.2, 1.3, 3.0], "optB88-vdW": [-0.28, 1.46, -2.0, 0.6, 2.4], "RPBE": [0.0, 1.69, -4.4, -1.4, 0.7], "bonds_at_the_saddle": "C–C 1.83 Å", "log10_prefactor": 13.4}, {"step": "(Cp)* → cyclo[CCHCHCHCH]* + H*", "rev-vdW-DF2": [0.11, 1.16, 2.7, 4.6, 6.0], "r²SCAN+rVV10": [-0.1, 1.06, 3.8, 5.5, 6.7], "optB88-vdW": [0.25, 1.3, 1.2, 3.4, 4.9], "RPBE": [0.51, 1.56, -1.6, 1.1, 3.0], "bonds_at_the_saddle": "C–H 1.48 Å", "log10_prefactor": 14.8}, {"step": "cyclo[CCHCHCHCH]* → CHCHCHCHC*", "rev-vdW-DF2": [-0.24, 1.07, 1.9, 3.9, 5.2], "r²SCAN+rVV10": [-0.19, 1.06, 2.0, 4.0, 5.3], "optB88-vdW": [-0.29, 1.13, 1.3, 3.3, 4.8], "RPBE": [-0.46, 1.06, 2.0, 4.0, 5.3], "bonds_at_the_saddle": "C–C 2.01 Å", "log10_prefactor": 13.3}, {"step": "CHCHCHCHC* → CCHCHCHC* + H*", "rev-vdW-DF2": [-0.28, 0.38, 10.7, 11.3, 11.7], "r²SCAN+rVV10": [-0.33, 0.32, 11.4, 11.9, 12.2], "optB88-vdW": [-0.19, 0.41, 10.4, 11.0, 11.4], "RPBE": [-0.08, 0.38, 10.7, 11.3, 11.7], "bonds_at_the_saddle": "C–H 1.38 Å", "log10_prefactor": 14.6}, {"step": "CCHCHCHC* → CCHCHCC* + H*", "rev-vdW-DF2": [-0.01, 0.83, 5.9, 7.2, 8.1], "r²SCAN+rVV10": [-0.2, 0.75, 6.8, 7.9, 8.8], "optB88-vdW": [0.1, 0.96, 4.5, 6.0, 7.1], "RPBE": [-0.12, 0.91, 5.0, 6.5, 7.5], "bonds_at_the_saddle": "C–H 1.61 Å", "log10_prefactor": 14.5}, {"step": "CCHCHCC* → CCHCHC* + C*", "rev-vdW-DF2": [-0.04, 1.28, 0.4, 2.7, 4.4], "r²SCAN+rVV10": [-0.12, 1.35, -0.3, 2.1, 3.8], "optB88-vdW": [-0.05, 1.14, 1.9, 4.0, 5.4], "RPBE": [-0.05, 1.12, 2.1, 4.1, 5.5], "bonds_at_the_saddle": "C–C 2.39 Å", "log10_prefactor": 14.0}, {"step": "CCH2CH2C* → CCH2CHC* + H*", "rev-vdW-DF2": [-0.06, 0.94, 4.4, 6.0, 7.0], "r²SCAN+rVV10": [-0.15, 0.89, 4.9, 6.4, 7.4], "optB88-vdW": [0.01, 1.06, 3.1, 4.9, 6.1], "RPBE": [-0.04, 1.08, 2.9, 4.7, 6.0], "bonds_at_the_saddle": "C–H 1.42 Å", "log10_prefactor": 14.2}, {"step": "CCH2CHC* → CCHCHC* + H*", "times": "2", "rev-vdW-DF2": [-0.28, 0.95, 4.3, 5.8, 6.9], "r²SCAN+rVV10": [-0.36, 0.94, 4.4, 5.9, 7.0], "optB88-vdW": [-0.15, 1.11, 2.6, 4.4, 5.7], "RPBE": [-0.19, 1.2, 1.7, 3.6, 5.0], "bonds_at_the_saddle": "C–H 1.52 Å", "log10_prefactor": 14.2}, {"step": "CCHCHC* → CHCHC* + C*", "times": "5/3", "rev-vdW-DF2": [-0.35, 1.17, 1.0, 3.1, 4.6], "r²SCAN+rVV10": [-0.51, 1.11, 1.6, 3.6, 5.0], "optB88-vdW": [-0.35, 1.21, 0.6, 2.8, 4.3], "RPBE": [-0.3, 1.25, 0.2, 2.4, 4.0], "bonds_at_the_saddle": "C–C 1.73 Å", "log10_prefactor": 13.4}, {"step": "C* + H* → CH*", "times": "4/3", "rev-vdW-DF2": [-0.05, 0.89, 3.9, 5.6, 6.7], "r²SCAN+rVV10": [0.08, 0.97, 3.1, 4.9, 6.1], "optB88-vdW": [-0.09, 0.9, 3.8, 5.5, 6.7], "RPBE": [-0.12, 0.87, 4.1, 5.7, 6.9], "bonds_at_the_saddle": "C–H 1.51 Å", "log10_prefactor": 13.4}, {"step": "CH* + C* → CHC*", "times": "4/3", "rev-vdW-DF2": [-0.23, 1.12, 1.4, 3.5, 4.9], "r²SCAN+rVV10": [-0.16, 1.18, 0.8, 3.0, 4.5], "optB88-vdW": [-0.19, 1.12, 1.4, 3.4, 4.9], "RPBE": [-0.15, 1.17, 0.9, 3.0, 4.5], "bonds_at_the_saddle": "C–C 2.28 Å", "log10_prefactor": 13.3}, {"step": "CCHCHC* + CHC* → CHCCCHCHC*", "times": "4/3", "rev-vdW-DF2": [0.47, 1.54, -3.1, -0.3, 1.8], "r²SCAN+rVV10": [0.6, 1.69, -4.8, -1.6, 0.6], "optB88-vdW": [0.3, 1.46, -2.3, 0.4, 2.4], "RPBE": [0.37, 1.6, -3.8, -0.8, 1.3], "bonds_at_the_saddle": "C–C 1.76 Å", "log10_prefactor": 13.3}, {"step": "2 H* → H2*, with no saddle by assumption", "times": "29/6", "note": "Many starts of H2* fell apart as they relaxed on the learned potential PET-MAD, so the simulation lets it split and rejoin with no saddle, beside any path that has one. DFT didn't test that.", "reaction_energy_eV": {"rev-vdW-DF2": 1.48, "r²SCAN+rVV10": 1.76, "optB88-vdW": 1.35, "RPBE": 1.31}}, {"step": "H2* → H2(g)", "times": "29/6", "rev-vdW-DF2": [0.06, 0.06, 11.6, 11.6, 11.5], "r²SCAN+rVV10": [0.07, 0.07, 11.5, 11.5, 11.4], "optB88-vdW": [0.07, 0.07, 11.4, 11.4, 11.4], "RPBE": [-0.02, 0.0, 12.4, 12.2, 12.1], "log10_prefactor": 12.1}, {"step": "Ir* → Ir(s)", "reaction_energy_eV": {"rev-vdW-DF2": -0.52, "r²SCAN+rVV10": -0.51, "optB88-vdW": -0.49, "RPBE": -0.47}}]}, {"dose": "N2H4", "sum": "4/3 CHCCCHCHC* + 13/2 N2H4(g) + 5/3 CHCHC* → 13 HCN(g) + 61/6 H2(g)", "steps": [{"step": "CHCCCHCHC* → CCHCHC* + CHC*", "times": "4/3", "rev-vdW-DF2": [-0.47, 1.07, 2.2, 4.1, 5.5], "r²SCAN+rVV10": [-0.6, 1.09, 1.9, 3.9, 5.3], "optB88-vdW": [-0.3, 1.15, 1.3, 3.3, 4.8], "RPBE": [-0.37, 1.23, 0.4, 2.6, 4.2], "bonds_at_the_saddle": "C–C 1.76 Å", "log10_prefactor": 13.5}, {"step": "CCHCHC* → CHCHC* + C*", "times": "4/3", "values": "as above"}, {"step": "N2H4(g) → N2H4*", "times": "13/2", "rev-vdW-DF2": [-2.08, 0.0, 5.2, 5.1, 5.1], "r²SCAN+rVV10": [-2.34, 0.0, 5.2, 5.1, 5.1], "optB88-vdW": [-2.02, 0.0, 5.2, 5.1, 5.1], "RPBE": [-1.23, 0.0, 5.2, 5.1, 5.1]}, {"step": "CHCHC* → CHC* + CH*", "times": "3", "rev-vdW-DF2": [-0.16, 1.4, -1.1, 1.4, 3.2], "r²SCAN+rVV10": [-0.22, 1.37, -0.8, 1.6, 3.4], "optB88-vdW": [-0.1, 1.43, -1.5, 1.1, 2.9], "RPBE": [-0.15, 1.45, -1.6, 1.0, 2.8], "bonds_at_the_saddle": "C–C 2.07 Å", "log10_prefactor": 13.7}, {"step": "N2H4* → 2 NH2*", "times": "13/2", "rev-vdW-DF2": [-2.42, 0.19, 12.2, 12.4, 12.6], "r²SCAN+rVV10": [-2.56, 0.28, 11.3, 11.7, 12.0], "optB88-vdW": [-2.44, 0.16, 12.6, 12.8, 12.9], "RPBE": [-2.45, 0.14, 12.8, 12.9, 13.1], "bonds_at_the_saddle": "N–N 1.78 Å", "log10_prefactor": 14.1}, {"step": "CHC* → CH* + C*", "times": "13/3", "rev-vdW-DF2": [0.23, 1.35, -0.8, 1.7, 3.4], "r²SCAN+rVV10": [0.16, 1.33, -0.7, 1.8, 3.5], "optB88-vdW": [0.19, 1.31, -0.4, 1.9, 3.6], "RPBE": [0.15, 1.32, -0.5, 1.9, 3.6], "bonds_at_the_saddle": "C–C 2.28 Å", "log10_prefactor": 13.5}, {"step": "NH2* → NH* + H*", "times": "13", "rev-vdW-DF2": [0.11, 1.38, 0.6, 2.8, 4.4], "r²SCAN+rVV10": [0.07, 1.41, 0.3, 2.5, 4.1], "optB88-vdW": [0.14, 1.44, -0.1, 2.2, 3.9], "RPBE": [0.14, 1.51, -0.8, 1.6, 3.4], "bonds_at_the_saddle": "N–H 1.48 Å", "log10_prefactor": 14.9}, {"step": "CH* → C* + H*", "times": "22/3", "rev-vdW-DF2": [0.05, 0.94, 4.4, 6.0, 7.1], "r²SCAN+rVV10": [-0.08, 0.89, 4.9, 6.4, 7.4], "optB88-vdW": [0.09, 0.99, 3.9, 5.5, 6.7], "RPBE": [0.12, 0.99, 3.9, 5.5, 6.7], "bonds_at_the_saddle": "C–H 1.51 Å", "log10_prefactor": 14.2}, {"step": "NH* → H* + N*", "times": "13", "rev-vdW-DF2": [-0.14, 1.17, 2.2, 4.1, 5.4], "r²SCAN+rVV10": [-0.24, 1.15, 2.4, 4.2, 5.5], "optB88-vdW": [-0.11, 1.23, 1.5, 3.5, 4.9], "RPBE": [-0.13, 1.27, 1.0, 3.1, 4.6], "bonds_at_the_saddle": "N–H 1.41 Å", "log10_prefactor": 14.3}, {"step": "C* + N* → CN*", "times": "13", "rev-vdW-DF2": [0.1, 1.28, -0.5, 1.8, 3.5], "r²SCAN+rVV10": [0.18, 1.38, -1.7, 0.9, 2.7], "optB88-vdW": [0.16, 1.32, -1.0, 1.5, 3.2], "RPBE": [0.27, 1.41, -1.9, 0.7, 2.5], "bonds_at_the_saddle": "C–N 2.09 Å", "log10_prefactor": 13.1}, {"step": "CN* + H* → HCN*", "times": "13", "rev-vdW-DF2": [0.4, 0.92, 3.3, 5.0, 6.3], "r²SCAN+rVV10": [0.54, 0.98, 2.7, 4.5, 5.8], "optB88-vdW": [0.24, 0.92, 3.3, 5.0, 6.2], "RPBE": [0.12, 0.92, 3.3, 5.0, 6.2], "bonds_at_the_saddle": "C–H 1.49 Å", "log10_prefactor": 13.1}, {"step": "HCN* → HCN(g)", "times": "13", "rev-vdW-DF2": [2.01, 2.01, -4.5, -0.9, 1.6], "r²SCAN+rVV10": [2.27, 2.27, -7.3, -3.2, -0.4], "optB88-vdW": [1.92, 1.92, -3.6, -0.1, 2.3], "RPBE": [1.42, 1.42, 1.8, 4.3, 6.0], "log10_prefactor": 16.7}, {"step": "2 H* → H2*, with no saddle by assumption", "times": "61/6", "values": "as above"}, {"step": "H2* → H2(g)", "times": "61/6", "values": "as above"}]}]}, "competing_reactions": {"fastest_steps_of_each_reactant_and_ligand": {"Ir(cod)(Cp)*": [{"step": "Ir(cod)(Cp)* → Ir(cod)* + (Cp)*", "values": "as above"}, {"step": "Ir(cod)(Cp)* → Ir(cyclo[CCH2CH2CHCHCH2CH2CH])(Cp)* + H*", "rev-vdW-DF2": [-1.72, 0.23, 11.8, 12.1, 12.3], "r²SCAN+rVV10": [-1.97, 0.24, 11.8, 12.0, 12.2], "optB88-vdW": [-1.66, 0.28, 11.3, 11.7, 11.9], "RPBE": [-1.98, 0.0, 13.0, 13.1, 13.1], "bonds_at_the_saddle": "C–H 1.40 Å", "log10_prefactor": 14.1}, {"step": "Ir(cod)(Cp)* → Ir(Cp)* + cod*", "note": "Its top is the highest of several saddles.", "rev-vdW-DF2": [-1.47, 0.48, 8.7, 9.4, 9.9], "r²SCAN+rVV10": [-1.56, 0.44, 9.1, 9.8, 10.2], "optB88-vdW": [-1.54, 0.54, 8.1, 8.9, 9.5], "RPBE": [-2.21, 0.25, 11.2, 11.5, 11.7], "bonds_at_the_saddle": "Ir–C 3.26 Å", "log10_prefactor": 13.6}, {"step": "Ir(cod)(Cp)* → Ir(cod)Cp(g)", "rev-vdW-DF2": [4.24, 4.24, -25.4, -17.4, -11.9], "r²SCAN+rVV10": [4.94, 4.94, -32.8, -23.6, -17.1], "optB88-vdW": [4.05, 4.05, -23.3, -15.7, -10.5], "RPBE": [0.86, 0.86, 10.7, 12.3, 13.1], "log10_prefactor": 19.9}], "N2H4*": [{"step": "N2H4* → 2 NH2*", "values": "as above"}, {"step": "N2H4* → NH2NH* + H*", "rev-vdW-DF2": [-0.53, 0.66, 7.7, 8.6, 9.3], "r²SCAN+rVV10": [-0.63, 0.7, 7.3, 8.3, 9.0], "optB88-vdW": [-0.48, 0.7, 7.3, 8.3, 9.0], "RPBE": [-0.38, 0.75, 6.7, 7.8, 8.6], "bonds_at_the_saddle": "N–H 1.50 Å", "log10_prefactor": 14.4}, {"step": "N2H4* → N2H4(g)", "rev-vdW-DF2": [2.08, 2.08, -4.2, -0.5, 2.0], "r²SCAN+rVV10": [2.34, 2.34, -6.9, -2.8, 0.1], "optB88-vdW": [2.02, 2.02, -3.5, 0.1, 2.5], "RPBE": [1.23, 1.23, 4.9, 7.0, 8.4], "log10_prefactor": 17.8}], "cod*": [{"step": "cod* → cyclo[CCH2CH2CHCHCH2CH2CH]* + H*", "rev-vdW-DF2": [-0.42, 0.41, 9.7, 10.2, 10.5], "r²SCAN+rVV10": [-0.59, 0.38, 10.0, 10.5, 10.8], "optB88-vdW": [-0.26, 0.58, 7.8, 8.7, 9.2], "RPBE": [-0.3, 0.65, 7.2, 8.1, 8.8], "bonds_at_the_saddle": "C–H 1.49 Å", "log10_prefactor": 13.8}, {"step": "cod* → cod(g)", "rev-vdW-DF2": [3.26, 3.26, -15.5, -9.5, -5.4], "r²SCAN+rVV10": [3.78, 3.78, -21.0, -14.1, -9.3], "optB88-vdW": [3.17, 3.17, -14.5, -8.7, -4.7], "RPBE": [1.5, 1.5, 3.3, 5.9, 7.8], "log10_prefactor": 19.1}], "(Cp)*": [{"step": "(Cp)* → cyclo[CCHCHCHCH]* + H*", "values": "as above"}]}, "the_precursor_alone": {"about": "One dose and purge of the precursor on the clean face at 400 °C, in rev-vdW-DF2's simulation.", "gases_given_off_less_taken_up_per_nm2": {"H2(g)": 7.4, "Ir(cod)Cp(g)": -1.6, "CpH(g)": 0.18}, "left_on_each_nm2": {"CHCHC*": 2.4, "CHCCCHCHC*": 1.7, "CCHCHCC*": 0.24, "CCHCHC*": 0.16}, "one_of_its_routes": "Ir(cod)Cp(g) → Ir(s) + 4/3 CHCCCHCHC* + 5/3 CHCHC* + 29/6 H2(g)", "steps": [{"step": "Ir(cod)Cp(g) → Ir(cod)(Cp)*", "values": "as above"}, {"step": "Ir(cod)(Cp)* → Ir(cod)* + (Cp)*", "values": "as above"}, {"step": "Ir(cod)* → Ir(cyclo[CCH2CH2CHCHCH2CH2CH])* + H*", "values": "as above"}, {"step": "Ir(cyclo[CCH2CH2CHCHCH2CH2CH])* → Ir* + cyclo[CCH2CH2CHCHCH2CH2CH]*", "values": "as above"}, {"step": "cyclo[CCH2CH2CHCHCH2CH2CH]* → cyclo[CCH2CH2CCHCH2CH2CH]* + H*", "values": "as above"}, {"step": "cyclo[CCH2CH2CCHCH2CH2CH]* → cyclo[CCCH2CH2CCHCH2CH2]* + H*", "values": "as above"}, {"step": "cyclo[CCCH2CH2CCHCH2CH2]* → cyclo[CCCH2CH2CHCCH2CH]* + H*", "values": "as above"}, {"step": "cyclo[CCCH2CH2CHCCH2CH]* → CCH2CH2CHCCH2CHC*", "values": "as above"}, {"step": "CCH2CH2CHCCH2CHC* → CCH2CH2CCCH2CHC* + H*", "values": "as above"}, {"step": "CCH2CH2CCCH2CHC* → CCH2CH2C* + CCH2CHC*", "values": "as above"}, {"step": "(Cp)* → cyclo[CCHCHCHCH]* + H*", "values": "as above"}, {"step": "cyclo[CCHCHCHCH]* → CHCHCHCHC*", "values": "as above"}, {"step": "CHCHCHCHC* → CCHCHCHC* + H*", "values": "as above"}, {"step": "CCHCHCHC* → CCHCHCC* + H*", "values": "as above"}, {"step": "CCHCHCC* → CCHCHC* + C*", "values": "as above"}, {"step": "CCH2CH2C* → CCH2CHC* + H*", "values": "as above"}, {"step": "CCH2CHC* → CCHCHC* + H*", "times": "2", "values": "as above"}, {"step": "CCHCHC* → CHCHC* + C*", "times": "5/3", "values": "as above"}, {"step": "C* + H* → CH*", "times": "4/3", "values": "as above"}, {"step": "CH* + C* → CHC*", "times": "4/3", "values": "as above"}, {"step": "CCHCHC* + CHC* → CHCCCHCHC*", "times": "4/3", "values": "as above"}, {"step": "2 H* → H2*, with no saddle by assumption", "times": "29/6", "values": "as above"}, {"step": "H2* → H2(g)", "times": "29/6", "values": "as above"}, {"step": "Ir* → Ir(s)", "values": "as above"}]}, "by_thermodynamics": {"about": "Each reactant's most favourable overall reaction by itself or with the film, whatever its rate, among the calculated solids and this network's gases, by rev-vdW-DF2's free energy at 300 °C.", "Ir(cod)Cp": {"reaction": "Ir(cod)Cp(g) → Ir(s) + 35/4 C(s) + 17/4 CH4(g)", "electronic energy, and free energy at 200, 300 and 400 °C with each gas at 1 bar, in eV": {"rev-vdW-DF2": [-5.72, -8.02, -8.45, -8.87], "r²SCAN+rVV10": [-5.9, -8.21, -8.64, -9.05], "optB88-vdW": [-5.9, -8.2, -8.63, -9.05], "RPBE": [-4.98, -7.28, -7.71, -8.12]}, "agreement": "The functionals agree on the sign at 300 °C, where they differ by up to 0.93 eV, or 11% of its mean size."}, "N2H4": {"reaction": "N2H4(g) → 2 H2(g) + N2(g)", "electronic energy, and free energy at 200, 300 and 400 °C with each gas at 1 bar, in eV": {"rev-vdW-DF2": [-0.21, -1.88, -2.13, -2.38], "r²SCAN+rVV10": [-0.06, -1.73, -1.98, -2.23], "optB88-vdW": [-0.34, -2.0, -2.25, -2.51], "RPBE": [-0.4, -2.07, -2.32, -2.57]}, "agreement": "The functionals agree on the sign at 300 °C, where they differ by up to 0.34 eV, or 16% of its mean size."}}, "decomposition_in_the_gas": {"method": "Single points in Gaussian bases in our DFT code, on PBE0-D3(BJ) structures, for the single steps that a search with the learned potential OrbMol-v2 found likeliest. Saddles have transition-state theory's rates, and bonds that break without one a ceiling, from rejoining at every collision. The rates are for 10 Pa of the vapour in 100 Pa of N2, and are forward ones alone, so less is lost where the products rejoin. Surfaces, chains and routes of several steps aren't counted, and can be far faster. Against 5 measured rates of silanes' and aluminium alkyls' eliminations at high pressure, the rates were off by a mean factor of 18.1 in ωB97M-V, 19.8 in PBE0-D3(BJ) and 86.0 in r²SCAN-D4. As free-energy barriers, in ωB97M-V, 8 differences between them of over 0.2 eV (0.68 on average) were 29% off, and 100% had the right sign. So ωB97M-V missed our pass mark (tenfold, with differences under 50% off and 85% right in sign). No transition metal's rate was checked, nor the slowing at low pressure. These rates aren't in the simulation.", "Ir(cod)Cp": {"fastest_at_400_°C": "Ir(cod)Cp → Ir(cyclo[CH2CH2CHCHCH2CHCHCH])Cp + H", "doubts": ["A cyclic diene can pass its hydrogens to the metal and on to another ligand, or lose them as H2, in several steps, which the total lacks."], "log10 of a ceiling on the calculated channels' forward rate per second at 200, 300 and 400 °C": {"ωB97M-V": [-25.0, -17.6, -12.3], "PBE0-D3(BJ)": [-23.2, -16.1, -11.0], "r²SCAN-D4": [-22.3, -15.3, -10.4], "ωB97M(2)": [-25.1, -17.7, -12.4]}}, "N2H4": {"fastest_at_400_°C": "N2H4 → 2 NH2", "doubts": ["The total lacks N2H4 → NHNH + H2, which has no rate but may be faster."], "log10 of a ceiling on the calculated channels' forward rate per second at 200, 300 and 400 °C": {"ωB97M-V": [-16.7, -11.6, -8.0], "PBE0-D3(BJ)": [-16.1, -11.1, -7.6], "r²SCAN-D4": [-13.5, -9.0, -5.9], "ωB97M(2)": [-16.8, -11.7, -8.1], "CCSD(T)": [-15.6, -10.7, -7.3]}}}}, "simulated_growth": {"about": "Simulated every 25 °C. Growth is the metal's atoms a nm² in the last cycle, and counts from 0.15. It's unlimited, as in chemical vapour deposition, if it's over 30 or if a dose of the precursor by itself still deposits over a quarter as much after 200 to 1,900 s of it, on the shared steps, which lack any traps or routes that this cycle's add. That deposit may then still be changing, by tenfold or more. What one reactant deposits otherwise is named at about that share, and etching is a net loss of the metal. Such rates assume an endless supply of gas. Self-limited growth needn't be saturated, since the cycle may clear the residues that stop a reactant by itself. A window is where growth is self-limited, the metal's share of the deposit is within 9 at.% of the film's, the precursor doesn't go on depositing with its residues, and no foreign solid is named. One is named only if it's favoured at the end of every dose (in unlimited growth, of the precursor's), among the elements and the incomplete set of compounds, nearly all binary, that were calculated. The face also has to hold over one atom a nm² of each of its foreign elements, even if only in whole ligands, so a solid may be favoured within a window too. Of several, the one that gains most for each of its atoms is named, though another may be more stable. Where the cycles swing, and no solid passes that test in all of them, one that passes it in over half of them is named. Wherever growth passed those tests as self-limited, up to five cycles were also run with the precursor's dose 100 times as long, and likewise with that of any co-reactant with Al or Zn. The precursor's part of a deposit is its metal, and that co-reactant's is all the rest. Unless that part was then under 4.5 atoms a nm², or under 7.5 times the usual growth, whole runs followed with the dose 10 and 100 times as long, and one that swings gives its mean. A rise from one length to the next is steep if each usual dose's length adds over 0.15 atoms a nm², and over a quarter of the usual growth. Growth doesn't count as self-limited where that part passes 45 atoms a nm² (80 for the precursor on a metal, with a co-reactant of Si or B, or with one of Al or Zn where the precursor alone deposits under 0.15) with or after a steep rise, even if it then levels off. Where the hundredfold dose gave under 45, but over 13.5 and over 22.5 times the usual growth, a dose 1,000 times as long was run too, which counts only if its own rise is steep. All those runs start from the clean face, which a longer dose can poison sooner, so a rise can be missed. The amounts are given up to 400 °C, and not for the further runs. All four functionals put every checked deposition from a halide, a carbonyl or RuO4 too far uphill, by about half of its enthalpy's mean size, so a lack of growth, or etching, may be false even where they agree.", "doubt": "In the model all sites are alike, and each fragment and top has the best place that was found, so on this face every site can act as the step's edge, and the terraces have no paths of their own. As the precursor lands, a ligand already lets go of much of its hold on the metal, so its binding includes that, and its first barriers aren't those of the whole molecule. Whether a search finds such a form is partly chance, and can make similar precursors' binding differ by over 2 eV. The precursor's carbon has no sink in the model's main runs, so any that stays shuts the face, and limits the growth by assumption. A lack of deposition by the precursor alone, or a window's upper end, is therefore no sign that it's stable. In the other limit, if its carbon can also become graphite with no barrier, which may be too easy, the precursor alone first goes on depositing at 400 °C in rev-vdW-DF2. Only bare C atoms and chains become graphite, so any other fragments can jam the face, and delay that by over 100 K. At 350 °C in rev-vdW-DF2; 375 to 425 °C in r²SCAN+rVV10; 375 to 400 °C in optB88-vdW the cycles don't settle, but swing, and their mean is given. Such swings need the model's uniform layer, and may not be real. Whether rev-vdW-DF2 has a window rests on which adsorbates are assumed to crowd each other.", "rev-vdW-DF2": {"outcomes": {"50 to 325 °C": "no growth of Ir, with solid C favoured", "350 °C": "self-limited growth, with solid C favoured", "375 to 650 °C": "self-limited growth"}, "°C": [100, 150, 200, 250, 300, 350, 400], "Ir in a cycle": [0, 0, 0, 0, 0, 0.74, 1.6], "Ir from the precursor alone, with no sink for its carbon": [0, 0, 0, 0, 0, 0, 0], "Ir from the precursor alone, if its residues can form solids, and its carbon graphite, with no barrier": [0, 0, 0, 0, 0, 0, 1.9], "where_the_layer_swings_from_cycle_to_cycle_so_that_the_last_ones'_mean_is_given": "350 °C", "C left in broken ligands by its first dose": [26, 26, 26, 25, 22, 20, 20], "at_325_°C_where_the_cycles_give_no_growth": {"left_on_each_nm2": {"CHCHC*": 5.4, "N*": 1.4, "CHCCCHCHC*": 0.14}, "most_limiting_step": "CHCHC* → CHC* + CH*, in the dose and purge of N2H4. Its barrier on the bare face is 1.40 eV. Made ten times faster both ways, it raises the growth a few cycles later from 0.00028 to 0.017, the most of 55 tried that pile up no residue. Over the last 20 of 200 more cycles the mean growth is 0.015 with that haste, and 0.00026 without."}}, "r²SCAN+rVV10": {"outcomes": {"50 to 375 °C": "no growth of Ir, with solid C favoured", "400 °C": "self-limited growth, with solid C favoured", "425 to 650 °C": "self-limited growth"}, "°C": [100, 150, 200, 250, 300, 350, 400], "Ir in a cycle": [0, 0, 0, 0, 0, 0, 0.56], "Ir from the precursor alone, with no sink for its carbon": [0, 0, 0, 0, 0, 0, 0], "Ir from the precursor alone, if its residues can form solids, and its carbon graphite, with no barrier": [0, 0, 0, 0, 0, 0, 1.9], "where_the_layer_swings_from_cycle_to_cycle_so_that_the_last_ones'_mean_is_given": "375 to 425 °C", "C left in broken ligands by its first dose": [17, 25, 24, 23, 23, 21, 20], "at_375_°C_where_the_cycles_give_no_growth": {"left_on_each_nm2": {"CHCHC*": 5.0, "N*": 1.4, "C2*": 0.27, "H*": 0.26}}}, "optB88-vdW": {"outcomes": {"50 to 375 °C": "no growth of Ir, with solid C favoured", "400 to 425 °C": "self-limited growth, with solid C favoured", "450 to 650 °C": "self-limited growth"}, "°C": [100, 150, 200, 250, 300, 350, 400], "Ir in a cycle": [0, 0, 0, 0, 0, 0, 0.19], "Ir from the precursor alone, with no sink for its carbon": [0, 0, 0, 0, 0, 0, 0], "Ir from the precursor alone, if its residues can form solids, and its carbon graphite, with no barrier": [0, 0, 0, 0, 0, 0, 2.2], "where_the_layer_swings_from_cycle_to_cycle_so_that_the_last_ones'_mean_is_given": "375 to 425 °C", "C left in broken ligands by its first dose": [26, 26, 26, 26, 24, 20, 20], "at_375_°C_where_the_cycles_give_no_growth": {"left_on_each_nm2": {"CHCHC*": 3.2, "CHCCCHCHC*": 1.4, "N*": 1.2}}}, "RPBE": {"outcomes": {"50 to 200 °C": "no growth of Ir, with solid C favoured", "225 °C": "no growth of Ir", "250 to 650 °C": "self-limited growth"}, "°C": [100, 150, 200, 250, 300, 350, 400], "Ir in a cycle": [0, 0, 0, 0.42, 1.1, 0.94, 0.69], "Ir from the precursor alone, with no sink for its carbon": [0, 0, 0, 0.0076, 0, 0, 0], "Ir from the precursor alone, if its residues can form solids, and its carbon graphite, with no barrier": [0, 0, 0, 0.0099, 1.4, 7.8, 41], "C left in broken ligands by its first dose": [8.6, 9.6, 11, 12, 12, 10, 8.2], "at_225_°C_where_the_cycles_give_no_growth": {"left_on_each_nm2": {"CHCHC*": 1.9, "N*": 0.97, "Ir(cyclo[CCH2CH2CHCHCH2CH2CH])*": 0.82, "C2*": 0.62}, "most_limiting_step": "CCH2CH2CCCH2CHC* → CCH2CH2C* + CCH2CHC*, in the dose and purge of Ir(cod)Cp. Its barrier on the bare face is 1.69 eV. Made ten times faster both ways, it raises the growth a few cycles later from 0.061 to 0.1, the most of 45 tried that pile up no residue. Over the last 20 of 200 more cycles the mean growth is 0.092 with that haste, and 0.061 without."}}, "rev-vdW-DF2, if every adsorbate crowds every other": {"50 to 400 °C": "no growth of Ir, with solid C favoured", "425 to 450 °C": "self-limited growth, with solid C favoured", "475 to 650 °C": "self-limited growth"}}, "one_simulated_cycle": {"about": "Cycle 4 of rev-vdW-DF2's simulation at 400 °C, on each nm². Only the largest amounts are given.", "doses": [{"dose": "Ir(cod)Cp", "gases_given_off_less_taken_up": {"H2(g)": 7.3, "Ir(cod)Cp(g)": -1.6, "CpH(g)": 0.18, "N2(g)": 0.066}, "left_after_its_purge": {"CHCHC*": 2.4, "CHCCCHCHC*": 1.8, "N*": 0.78, "CCHCHCC*": 0.23, "CCHCHC*": 0.15}}, {"dose": "N2H4", "gases_given_off_less_taken_up": {"H2(g)": 25000000, "N2H4(g)": -12000000, "N2(g)": 12000000, "NH3(g)": 16000, "NHNH(g)": 190, "HCN(g)": 17, "CH4(g)": 1.0}, "left_after_its_purge": {"N*": 0.92, "C*": 0.19}}]}, "simulated_window_up_to_400_°C": {"rev-vdW-DF2": "375 to 400 °C", "r²SCAN+rVV10": "none", "optB88-vdW": "none", "RPBE": "250 to 400 °C", "agreement": "The functionals disagree on whether there is one.", "rev-vdW-DF2, if every adsorbate crowds every other": "none", "what the precursor's own deposition leaves of each window if its carbon can also become graphite with no barrier": {"rev-vdW-DF2": "375 °C", "RPBE": "250 to 275 °C"}, "caveat": "Within rev-vdW-DF2's window, a long dose of the precursor by itself favours solid C. It might go on decomposing on that solid, which the model can't show, so a real window may end far lower.", "solids_within_a_cycle": "At 400 °C rev-vdW-DF2 favours solid C after Ir(cod)Cp, by 1.45 eV an atom. The model keeps such atoms on top, for another dose to remove, so a real film may be less pure, or that solid.", "self-limited growth, without the window's other conditions": {"rev-vdW-DF2": "350 to 400 °C", "r²SCAN+rVV10": "400 °C", "optB88-vdW": "400 °C", "RPBE": "250 to 400 °C"}}}